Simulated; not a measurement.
{"film": "amorphous In–Ga oxide (In:Ga = 2:1)", "defect": "one added H", "method": "Plane-wave PAW DFT in VASP 6.6.1, with the potentials In_d, Ga_d_GW, Zn, O and H, at 450 eV, in a periodic amorphous cell of about 72 metal atoms, made self-consistent at the one k-point (¼, ¼, ¼). Each run begins with a rough one in PBEsol, which in a charged cell gives a BRMIX warning, as it starts from neutral atoms. Every run is a single point at a structure that r²SCAN relaxed in our DFT code, in a cell that a learned potential had quenched. A defect's structure is a minimum from a search about one site. It needn't be the lowest there, nor its charge the stable one. The cell has one defect for about 100 O, and a uniform background cancels any charge. Its O are matched to the perfect film's by the least movement, which also names any vacant site, and a distance from the defect is from the nearest of that site and its H. r²SCAN and LAK are meta-GGAs, and HSE06 is a screened hybrid. A shift is a core electron's binding energy, as XPS sees it, less its element's mean in the perfect cell. An initial-state shift has no hole, and is that of the depth of r²SCAN's 1s level, for the metals too. A shift with the hole comes from the cost in total energy of taking an electron from one atom's O 1s, In 3d, Ga 2p or Zn 2p shell and out of the cell, while the valence electrons relax, without spin, and the atoms and the other core electrons are held. That cost less the 1s level's depth is set against its mean over eight O, or two atoms of that metal, drawn at random from the perfect cell, and the difference is added to the initial-state shift. A defect's cell is aligned with the perfect one on the levels of the half of the atoms that lie furthest from the defect. The atoms described are any hydroxyl's O, the nearest metal to any H on metal and, where electrons are trapped, the nearby metal or pair of metals whose spheres gain most s electrons in r²SCAN. Beside an H, those must also match the metals that hold the electrons in our DFT code. If that leaves no O or no metal, the most changed one is added, which is that within 4 Å whose 1s level the defect moves most, up or down. In, Ga and Zn count as bonded to O within 2.65, 2.35 and 2.5 Å, and to H within 2.45, 2.2 and 2.25, and H to O within 1.3.", "film's_making": "The film is modelled by 8 cubic, periodic and stoichiometric cells of 180 atoms, with no surface and no hydrogen of their own. A learned potential cooled each from a melt, at 10 K/ps from 1,900 to 700 K, at no pressure. r²SCAN relaxed the cells to zero pressure, though a cube keeps a shear stress of about 1 GPa, and aged them: it put a vacancy (neutral, and +2) or a proton at each O, or a hydride beside each metal atom, relaxed, undid that and relaxed again, and kept any form that was over 0.04 eV lower with no O–O or metal–metal bond. A wider search can still find lower ones. A sputtered or ALD film isn't made so, and its structure may differ.", "known_errors": "An initial-state shift can have the wrong sign beside a defect: in our first 450 or so defects, r²SCAN's hole added 0.4 to 1.0 eV at a hydroxyl, and took 0.3 to 1.0 eV from a metal with trapped electrons, 0.2 ± 0.1 from a hydride's metal and 0.1 ± 0.2 from an O beside a vacancy. Beside a charged defect that was alone, with no free carriers, the shifts would be roughly 0.2 eV higher for each positive charge and lower for each negative one, which can be 100% of them, and that isn't added. The few drawn atoms leave the zero of the shifts with a hole unsure by about 0.04 eV, or 8% of a shift of 0.5 eV. In five defects' cells, a cutoff of 600 eV or four k-points moved r²SCAN's shifts by at most 0.01 eV, or 2% of their mean size. Between gases, such shifts were within about 5% of those of PySCF with all electrons, though each metal had only two or three gases. No larger cell was tried, and no second code has repeated a film.", "lab_check": "Against hydroxyls' measured O 1s shifts in eight crystalline hydroxides and oxyhydroxides, r²SCAN's were 14% (0.16 eV) off on average, mostly too small, which passes our bar of 25%. LAK's and HSE06's were 12% off. In amorphous InGaZnO₄, ZnGa₂O₄ and ZnAl₂O₄, seven separations of O 1s from a metal's line, less the same in that metal's own oxide, were 92% (0.23 eV) off in r²SCAN, which misses that bar, though the sources themselves scatter by 0.1 to 0.3 eV. The shifts of metal–metal bonds in GaSe and InSe had the right sign and were 33% too small, but are too few for a test. No shift at a vacancy or a hydride was checked.", "series": "XPS shifts: added H atoms in amorphous In–Ga oxide (In:Ga = 2:1)", "cell": {"name": "cell 5, site 123", "atoms_with_no_defect": "In48 Ga24 O108", "side_Å": 13.2, "film's_density_g/cm³": 6.44}, "charge": "+1", "hydrogen_is": "a hydroxyl", "atoms_within_4_Å_of_the_defect_or_described_below,_by_their_numbers_in_this_cell,_xyz_in_Å": "H 180: 0.00 0.00 0.00; O 175: 0.01 0.30 -0.96; O 163: 0.27 0.19 1.60; Ga 67: 1.65 -0.41 -1.58; In 16: -1.06 2.20 -0.09; Ga 70: 0.72 -1.57 1.93; O 167: 1.09 -2.14 -1.62; O 123: -2.54 1.02 -1.00; O 119: -0.60 -2.62 1.22; In 11: -1.64 -0.22 -2.52; O 132: 3.11 0.18 -0.65; O 107: 0.14 3.01 1.42; O 91: 2.31 -2.14 1.13; In 0: 1.70 1.80 2.29; O 83: -2.48 1.65 1.66; In 21: -1.18 0.79 3.11; O 179: 0.40 3.17 -1.30; O 145: -2.58 -1.88 -1.75; O 159: 2.03 0.50 -3.18; In 3: -2.35 -3.05 0.02; O 176: -0.48 1.14 -3.68; In 44: -3.86 0.31 0.52", "atoms": [{"line": "O 1s of atom 175", "is": "a hydroxyl's O", "neighbours_(and_how_many_O_each_metal_has)": "Ga at 1.89 Å (4 O), In at 2.33 Å (6 O), In at 2.35 Å (6 O); H at 1.003 Å", "from_the_defect_Å": 1.0, "in_the_perfect_film": "Ga at 1.82 Å (4 O), In at 2.15 Å (6 O), In at 2.16 Å (6 O), In at 2.56 Å (6 O)", "moved_from_there_Å": 0.55, "initial-state_shift_in_r²SCAN_eV": 0.82, "of_which_the_change_from_the_perfect_film_eV": 1.17, "shift_with_the_hole_eV": {"r²SCAN": 1.48, "LAK": 1.59, "HSE06": 1.5}}, {"line": "Ga 2p of atom 67", "is": "the most changed metal within 4 Å", "neighbours": "O at 1.82, 1.82, 1.89 and 1.89 Å; nearest metal In at 3.14 Å", "from_the_defect_Å": 2.32, "in_the_perfect_film": "O at 1.82, 1.83, 1.84 and 1.95 Å; nearest metal In at 3.17 Å", "moved_from_there_Å": 0.11, "initial-state_shift_in_r²SCAN_eV": 0.11, "of_which_the_change_from_the_perfect_film_eV": 0.25, "shift_with_the_hole_eV": {"r²SCAN": 0.12, "LAK": 0.12, "HSE06": 0.12}}], "other_atoms_within_4_Å": {"columns": "the atom (and its neighbours), its distance from the defect in Å, its initial-state shift in r²SCAN, and the change in that from the perfect film, in eV", "rows": ["O 163 (In2Ga) 1.64 0.11 0.07", "In 16 (6 O) 2.44 0.01 0.16", "Ga 70 (4 O) 2.59 -0.14 -0.03", "O 167 (In2Ga) 2.90 -0.15 0.03", "O 123 (In4) 2.91 -0.18 0.27", "O 119 (InGa2) 2.95 -0.51 0.00", "In 11 (6 O) 3.01 -0.37 0.09", "O 132 (In2Ga) 3.18 -0.03 -0.07", "O 107 (In3, was In3Ga) 3.34 -0.12 -0.07", "O 91 (In2Ga) 3.34 0.07 -0.06", "In 0 (6 O) 3.38 -0.09 0.00", "O 83 (In3Ga) 3.41 0.18 0.00", "In 21 (5 O) 3.42 -0.20 -0.12", "O 179 (In2Ga) 3.45 0.02 0.37", "O 145 (In2Ga) 3.64 -0.29 0.09", "O 159 (In2Ga, was In3Ga) 3.81 0.61 0.04", "In 3 (6 O) 3.85 -0.51 -0.03", "O 176 (In4) 3.88 -0.28 0.06", "In 44 (6 O) 3.91 -0.28 0.03"]}, "initial-state_shifts_in_r²SCAN_of_the_cell's_107_O_other_than_a_hydroxyl's": {"mean_change_from_the_perfect_film_of_the_12_within_4_Å_eV": 0.06, "greatest_eV": {"here": 0.91, "at_the_same_sites_in_the_perfect_film": 0.93}, "number_over_+0.8_eV": {"here": 5, "at_the_same_sites_in_the_perfect_film": 5}}, "rough_addition_to_the_shifts_beside_the_defect_if_it_were_alone,_with_no_background_or_free_carriers,_as_a_point_charge_in_the_film's_calculated_static_permittivity_eV": 0.17, "mean_seconds_for_one_hole_on_16_vCPUs,_with_the_last_two_starting_from_r²SCAN's_orbitals": {"the start in PBEsol": 292, "r²SCAN": 452, "LAK": 673, "HSE06": 2826}, "run_times": ["r²SCAN ground state, with core levels and field gradients, in VASP, 2 runs (180 to 181 atoms): 514 to 672 s each on 16 vCPUs (AMD EPYC, Intel Xeon).", "single points with a core hole in r²SCAN, then LAK, then HSE06, in VASP, 2 runs (181 atoms): 3,902 to 4,587 s each on 16 vCPUs (AMD EPYC).", "LAK ground state, with core levels and field gradients, in VASP (181 atoms): 923 s on 16 vCPUs (AMD EPYC).", "HSE06 ground state, with core levels and field gradients, in VASP (181 atoms): 3,457 s on 16 vCPUs (AMD EPYC)."]}